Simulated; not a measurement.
{"formula": "Ce2PdCuSb4", "space_group": "P-4m2", "property": "magnetic ground state among collinear orders", "method": {"name": "r²SCAN+rVV10", "program": "dft", "known_error": "On compounds of Ce, Yb and the actinides in our tests, it told rightly whether a magnet has a net moment or is an antiferromagnet in 29 of 41, and gave moments to 30 of 43 that have no magnetic order. Its competing phases and elements may have used any of our builds. Put on one zero, their energies agreed within 0.13 meV per atom in nine of ten, but about one magnetic run in fifty ended in another state."}, "notes": ["The moments are spins alone, and a site's is that within a sphere whose radius is about 0.4 of its atom's shortest bond.", "The values with spin–orbit coupling rest on a further run, with no atom moved and the spins started along c. All the others leave it out. A small change in Ce's spin doesn't show that the coupling matters little.", "r²SCAN leaves the 4f electron of trivalent Ce at the Fermi level, which can make an insulator a metal. A partly filled 4f shell has several states in r²SCAN, and a calculation can end in one that is up to 0.1 eV per atom above the lowest.", "r²SCAN+rVV10 can give a metal moments that are too large, or that the real one lacks, and can choose the wrong order.", "The moment on Ce is the spin alone, without the orbital moment, which opposes the spin and is usually larger."], "caution": "Some of these results are doubtful; see the notes after them.", "values": {"magnetic_order": "antiferromagnetic", "kind_of_order_is_decided_in_this_method": true, "net_moment_μB_per_formula_unit": 0.0, "site_moments_μB": {"Ce": [0.87, -0.87]}, "with_spin_orbit": {"sizes_of_spin_moments_μB": {"Ce": 0.83}}, "without_it_on_the_same_k_points": {"sizes_of_spin_moments_μB": {"Ce": 0.86}}, "list_of_orders": [{"order": "the ground state's order (spins opposed in all of the Ce–Ce pairs at 4.41 Å, half at 5.80 Å and half at 5.90 Å)", "energy_meV_per_magnetic_atom": -26}, {"order": "spins opposed in half of the Ce–Ce pairs at 4.41 Å, half at 5.80 Å and half at 5.90 Å", "energy_meV_per_magnetic_atom": -26}, {"order": "spins opposed in none of the Ce–Ce pairs at 4.41 Å, all at 5.80 Å and all at 5.90 Å", "energy_meV_per_magnetic_atom": -25}, {"order": "spins opposed in none of the Ce–Ce pairs at 4.41 Å, none at 5.80 Å and all at 5.90 Å", "energy_meV_per_magnetic_atom": -22}, {"order": "parallel spins", "energy_meV_per_magnetic_atom": 0}]}, "structure": {"cell": {"a": 4.376, "c": 10.022}, "sites": [["Ce", "2g", 0, 0.5, 0.2482], ["Pd", "1a", 0, 0, 0], ["Cu", "1b", 0.5, 0.5, 0], ["Sb", "1c", 0.5, 0.5, 0.5], ["Sb", "1d", 0, 0, 0.5], ["Sb", "2g", 0, 0.5, 0.8456]], "relaxed_in": "r²SCAN+rVV10", "starting_structure": "a calculated one from the Open Quantum Materials Database"}, "ground_state": {"method": "r²SCAN+rVV10", "program": "dft", "energy_above_hull_meV_per_atom": 0}, "notes_on_the_results": {"notes": ["By their coarse meshes of k-points, the list's energies can be several meV off.", "Spins are opposed in all of the Ce–Ce pairs at 4.38 Å and in half at 5.86 Å. The spins form alternating (110) layers, 3.1 Å apart.", "This is the lowest state found from eight collinear starts. The list's distances and energies, per Ce, are from rougher runs with fewer k-points, on the structure relaxed from parallel spins. With the two compared states relaxed and with the full k-points, this state lies 30 meV per Ce below parallel spins. The list leaves out further states, from −1.6 up."]}}